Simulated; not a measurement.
{"formula": "AuNb(PO4)2", "space_group": "C2/m", "property": "large polarons", "method": {"name": "r²SCAN, by Fröhlich's model and Feynman's solution of it, from the band masses, the Born charges and the vibrations at Γ", "program": "dft", "known_error": "In our tests on six simple semiconductors and halides, the electrons' coupling lay within 20% of the value that follows from measurements in five (listed by Devreese, arXiv:cond-mat/0004497) and was half of it in CuCl (whose measured phonon we took from memory), and holes, edges of d or f bands and compounds of Pb, Bi or Po weren't tested."}, "notes": ["Spin–orbit coupling is left out. Where an edge is made of the levels of Au, other than s levels, it can change that carrier's mass severalfold, and the other values change with the mass.", "Masses are in electron masses, at the polar phonons' energy from each band edge, and α is the Fröhlich coupling. The model leaves out short-range forces, which can trap a carrier whatever its α.", "Here k is in the reciprocal vectors of the cell that is given.", "The remaining notes are on the crystal's structure and ground state.", "In our tests on compounds of Rh, Ir, Pd, Pt or Au with oxygen or a halogen, the gap in r²SCAN was typically 30 to 50% narrower than HSE06's, which may itself be too wide.", "With spin–orbit coupling a gap in r²SCAN is usually too narrow, so it needn't be nearer the real one than the gap without."], "caution": "Some of these results are doubtful; see the notes after them.", "values": {"electron_frohlich_coupling": null, "electron_polaron_binding_meV": null, "electron_polaron_mass_m_e": null, "hole_frohlich_coupling": null, "hole_polaron_binding_meV": null, "hole_polaron_mass_m_e": null, "mean_longitudinal_polar_phonon_meV": null}, "structure": {"cell": {"a": 8.915, "b": 5.263, "c": 8.488, "beta": 103.99}, "sites": [["Au", "2a", 0, 0, 0], ["Nb", "2c", 0, 0, 0.5], ["P", "4i", 0.2963, 0, 0.2965], ["O", "4i", 0.1764, 0, 0.4017], ["O", "4i", 0.2245, 0, 0.118], ["O", "8j", 0.0998, 0.2649, 0.6534]], "relaxed_in": "r²SCAN", "starting_structure": "a calculated one from the Alexandria database"}, "ground_state": {"method": "r²SCAN", "program": "dft", "energy_above_hull_meV_per_atom": 30, "magnetic_order": "none"}, "notes_on_the_results": {"notes": ["A vibration at Γ is imaginary, at 42i cm⁻¹, so the crystal would distort. That vibration's kinetic energy is 100% O.", "ε∞ is 3.34. What follows is for the undistorted crystal, and leaves out any vibration that stays imaginary with the long wave's own field. By the others, 1/ε∞ − 1/ε₀, as a mean over directions, is 0.185. The longitudinal polar modes that screen most lie between 41 and 150 meV. One mean stands for them only roughly. Of all this, only ε∞ counts as a value.", "Electrons, at Γ: the conductivity mass is 1.2, and α uses ⟨√m⟩² = 1.6. Summed over the polar modes, α is 3.09, and with a mean phonon of 81 meV the length √(ħ/2mω) is 5.4 Å. The polaron is bound by 260 meV, and its mass is 3.1. With the band's anisotropy, the coupling is taken to add to the polaron's mass as α = 3.90 would in a round band. By direction and band, the masses run from about 0.75 to 12 or more, so one mass stands for them only roughly. So heavy a carrier, with so short a length, may really be a small polaron, which this model doesn't describe. None of these numbers for the electrons counts as a value, since the crystal would distort.", "Holes, at the zone-boundary point k = (0.5, 0.5, −0.5): the conductivity mass is 5.7, and α uses ⟨√m⟩² = 7.1. Summed over the polar modes, α is 6.69, and with a mean phonon of 81 meV the length √(ħ/2mω) is 2.6 Å. The polaron is bound by 620 meV, and its mass is 210. With the band's anisotropy, the coupling is taken to add to the polaron's mass as α = 8.24 would in a round band. By direction and band, the masses run from about 2.9 to 15 or more, so one mass stands for them only roughly. The polaron's binding and mass are unsure, since so strongly coupled a carrier may well trap itself and hop, which a large polaron's model doesn't describe. None of these numbers for the holes counts as a value, since the crystal would distort."]}, "run_times": {"this_property": ["r²SCAN DFPT Γ-point phonons, permittivity and Born charges with their ground state (12 atoms, 72 k-points, further k-points of its own for the field's response): 41 s on 16 vCPUs (Intel Xeon).", "r²SCAN single point with band energies, 2 runs (12 atoms, 63 k-points): 8 s (bands at 105 k-points) and 10 s (bands at 189 k-points) on 16 vCPUs (Intel Xeon).", "r²SCAN single point with band energies (12 atoms, 63 k-points, bands at 5 k-points): 9 s on 4 vCPUs (Intel Xeon).", "Together these used 16 vCPU-minutes."]}}